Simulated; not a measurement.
{"film": "amorphous In–Ga–Mg oxide (In:Ga:Mg = 1:1:1)", "atoms_in_a_cell": {"In": 22, "Ga": 22, "Mg": 22, "O": 88}, "method": "Plane-wave PAW calculations in our DFT code, on periodic amorphous cells of 52 to 72 metal atoms, which a learned potential quenched and r²SCAN relaxed. The other methods are single points there, and the nuclei are at rest. DD-PBE0 has 1/ε∞ of exact exchange, and HISS is a double range-separated hybrid. DD-RSH-CAM has Thomas and Fermi's range here, counting any filled outer d shells, which isn't fitted to ε(q) as the published method's is. In the gaps that share is 0.3 and that range 1.25 Å⁻¹, while for ε∞ DD-PBE0's share is 1.11 over r²SCAN's ε∞ of the cell. The structures are from the one k-point (¼, ¼, ¼), and the levels and masses from a 2×2×2 mesh that includes Γ. Permittivities are by perturbation theory, with the field on a shifted 2×2×2 mesh in r²SCAN, and at that one k-point in DD-PBE0, which lowered a hybrid's ε∞ by 1% in a cell of InGaZnO₄. The middle of the smooth cutoff is at 540 eV, or 510 in the hybrids and 570 in TASK, and the ageing's trials were at 330.", "film's_making": "The film is modelled by 6 cubic and periodic cells of 154 atoms, with no surface and no hydrogen of their own. They're fully oxidised (In at +3, Ga at +3, Mg at +2), so no cation dopes them, and they have no carriers. A learned potential cooled each from a melt, at 30 K/ps from 1,900 to 700 K, at no pressure. Its cations began mixed at random, and cells so small can't show whether they would separate. r²SCAN relaxed the cells to zero pressure, though a cube keeps a shear stress, mostly of 1 to 2 GPa, and aged them: it put a vacancy (neutral, and +2) or a proton at each O, or a hydride beside each metal atom, relaxed, undid that and relaxed again, and kept forms that were over 0.04 eV lower with no O–O or metal–metal bond. A wider search can still find lower ones. A sputtered or ALD film isn't made so, and its structure may differ.", "definitions": "The gap is from the highest filled level to the lowest empty one. The former is a localised tail state, so it isn't a Tauc gap. An edge's zero is the electrostatic potential within 0.5 Å of the O nuclei, less the free atom's, as a mean. It depends on the PAW datasets, so only changes between films in one method mean anything. Those aren't band offsets, since the zero moves with O's neighbours, as a core level does. The mass is the mean of three at the conduction band's minimum, with no carriers. The ions' part is harmonic and at fixed strain, and one soft mode can raise it greatly, so a film's is its cells' median. A metal atom is bonded to each O within 2.65 Å for In, 2.4 Å for Ga and 2.65 Å for Mg. The number of atoms that a state is spread over is the inverse of the sum of their shares' squares. Bragg strength is the mean of the three largest |⟨exp(ik·r)⟩|², and crystal-like atoms are counted by Steinhardt's q₆, each for the more ordered of the cations and the anions. A cell that passed 0.35 or 25% was dropped.", "known_errors": "The following tests are of the same methods in amorphous In–Ga–Zn oxides, and not in this film. In one cell of InGaZnO₄, Γ alone gave gaps within 0.05 eV (1.1%) of this mesh's in r²SCAN, TASK, HSE06, PBE0, DD-RSH-CAM and G₀W₀, and finer meshes raised r²SCAN's ε∞ by 0.4%. G₀W₀'s gap there, at Γ, was 21% wider from HSE06 than from r²SCAN. Before any ageing, eight cells of InGaZnO₄ that were three times as large had mean gaps at Γ 11 ± 4% narrower in r²SCAN and 7 ± 2% in HSE06 than eight of 168 atoms (with standard errors). So the gap isn't converged in size, probably since a larger cell holds a deeper tail state. In r²SCAN those cells were 1.3 ± 0.8% denser, and their mean bonds 0.1 to 0.2% longer. For ten cells drawn at random across the films, r²SCAN in VASP (at 600 eV, with its own PAW datasets) gave gaps at Γ 1.2 to 2.7% narrower than our DFT code's, and pressures of 0.8 to 1.1 GPa, which our DFT code's stiffnesses turn into 0.8 to 1.2% more volume. With harder datasets, at 750 eV and Γ alone, one of them had −0.6 GPa.", "lab_check": "Measured amorphous oxides with Sn, Si or Mg were compared with the nearest of our films, or with a mean of two. Films with W, Al, Hf or any other added cation weren't checked, nor were any masses, edges or permittivities. Four densities, of In–Si and In–Sn oxides, were 7.2% off in r²SCAN (root mean square), and their changes by 60% of the measured ones, which misses our bars of 5 and 50%. In–Si's three were 5 to 9% too high and In–Sn's 4% too low, but they were measured in different ways. With no bar set, ours were 16 and 21% denser than an ALD Sn–Zn oxide and SnO₂ from solution. The peaks of nine In–O, Sn–O and Zn–O bond lengths were 0.8% off (root mean square), within our bar of 2%. Against six measured gaps of oxides with Sn or Mg, HSE06's were 17 to 45% too narrow (31% on average), which misses our bar of 15%, r²SCAN's 63% and TASK's 36%, while DD-RSH-CAM's were on average 18% too wide. HISS's and DD-PBE0's were 12 and 15% off, either way (root mean squares). No method gave the changes from film to film better than guessing none, though the papers' ways of reading a gap differ by about as much as their films do. A measured gap is an extrapolated onset, which leaves out the tail states that set these.", "cell": 3, "structure_in_r²SCAN": {"cube's_side_Å": 12.3626, "positions_Å": ["In 6.801 9.687 1.202", "In 1.274 5.956 5.867", "In 3.075 9.133 0.539", "In 0.362 9.033 7.196", "In 1.865 7.897 10.214", "In 6.013 3.390 10.664", "In 10.433 6.801 9.916", "In 8.862 3.977 9.058", "In 11.507 10.269 10.279", "In 9.232 9.732 7.400", "In 5.925 3.802 7.200", "In 5.789 10.079 7.375", "In 4.142 0.798 5.998", "In 2.253 2.079 3.348", "In 10.666 0.937 3.855", "In 4.174 1.311 9.085", "In 7.979 0.912 2.049", "In 1.400 12.146 8.675", "In 10.502 6.052 6.839", "In 10.462 0.475 7.544", "In 7.556 6.939 8.080", "In 12.215 1.762 10.665", "Ga 3.567 8.693 5.724", "Ga 6.539 0.217 11.830", "Ga 10.675 5.422 1.013", "Ga 2.258 2.995 6.752", "Ga 1.728 10.809 2.684", "Ga 4.077 6.488 7.724", "Ga 5.184 2.299 1.938", "Ga 1.445 12.136 12.210", "Ga 0.501 4.785 11.418", "Ga 8.964 3.155 6.121", "Ga 4.831 7.403 2.772", "Ga 11.745 6.187 3.425", "Ga 5.053 5.233 0.624", "Ga 7.075 6.042 4.950", "Ga 9.924 8.294 2.589", "Ga 6.540 3.422 4.155", "Ga 0.930 11.968 5.480", "Ga 8.772 10.904 3.364", "Ga 4.963 10.970 4.008", "Ga 0.177 8.215 1.034", "Ga 7.117 9.995 10.123", "Ga 9.331 0.152 11.160", "Mg 1.937 5.472 1.899", "Mg 1.517 8.163 3.868", "Mg 11.043 11.055 1.276", "Mg 9.402 3.731 2.931", "Mg 12.208 2.893 1.653", "Mg 7.314 0.245 5.702", "Mg 9.287 8.429 12.168", "Mg 3.397 4.928 10.356", "Mg 8.173 5.487 11.824", "Mg 3.854 4.351 4.906", "Mg 0.731 5.476 8.751", "Mg 11.297 9.857 4.418", "Mg 4.264 12.042 1.194", "Mg 7.917 6.226 2.193", "Mg 7.298 8.862 4.676", "Mg 2.697 2.902 0.439", "Mg 12.067 3.542 4.440", "Mg 11.806 3.213 8.245", "Mg 9.315 2.816 0.017", "Mg 7.127 0.769 8.732", "Mg 5.581 7.559 11.670", "Mg 4.140 10.684 10.674", "O 5.824 1.250 10.489", "O 10.096 2.875 4.710", "O 9.659 7.582 7.890", "O 9.975 2.648 7.627", "O 4.146 2.966 6.422", "O 7.435 7.421 6.037", "O 10.474 11.325 11.834", "O 7.232 8.782 11.494", "O 7.027 2.694 2.536", "O 7.233 2.532 5.698", "O 4.471 8.247 7.272", "O 2.257 4.749 11.969", "O 1.717 3.574 1.980", "O 0.795 9.364 9.194", "O 10.424 11.041 8.634", "O 7.833 11.754 10.299", "O 1.658 8.950 2.088", "O 0.246 6.391 10.452", "O 11.530 3.950 0.027", "O 1.779 8.251 5.837", "O 5.646 10.980 12.174", "O 3.102 12.127 9.826", "O 10.192 8.752 10.484", "O 7.044 2.899 8.667", "O 5.523 10.534 9.352", "O 10.980 9.571 6.270", "O 2.998 11.171 12.339", "O 5.468 0.447 7.589", "O 11.599 0.348 5.718", "O 7.506 9.061 8.535", "O 10.899 9.054 1.130", "O 1.303 11.010 6.997", "O 0.555 3.636 9.928", "O 4.978 5.678 11.167", "O 6.417 10.076 3.323", "O 3.951 5.942 1.952", "O 0.119 6.861 7.440", "O 5.763 4.818 5.314", "O 6.508 7.166 3.517", "O 12.197 1.264 8.554", "O 4.976 8.428 1.183", "O 5.567 0.242 4.609", "O 4.367 10.384 5.708", "O 0.117 1.858 3.357", "O 5.725 5.738 8.104", "O 10.819 4.984 8.730", "O 1.896 3.492 4.960", "O 9.925 1.920 1.955", "O 9.006 4.511 1.125", "O 9.909 6.496 11.995", "O 7.926 4.831 3.837", "O 4.880 3.393 0.386", "O 1.126 8.795 11.941", "O 8.422 0.309 7.327", "O 1.317 6.183 3.721", "O 1.206 1.631 12.246", "O 8.027 3.682 11.060", "O 9.174 9.242 4.033", "O 4.220 3.344 9.547", "O 3.438 1.432 1.684", "O 3.589 10.979 2.719", "O 0.468 11.932 10.632", "O 8.327 5.979 9.769", "O 8.328 11.170 1.592", "O 8.500 0.227 4.080", "O 0.628 11.548 1.406", "O 3.670 8.128 3.978", "O 2.537 1.339 7.568", "O 11.591 5.402 5.214", "O 0.856 10.549 4.256", "O 8.147 1.080 12.284", "O 8.330 8.238 1.548", "O 11.383 4.399 2.727", "O 10.655 11.280 3.167", "O 3.285 5.707 6.257", "O 4.671 3.119 3.561", "O 5.930 0.692 1.280", "O 9.962 6.469 2.654", "O 2.403 0.551 4.826", "O 3.789 8.612 10.978", "O 0.114 6.390 1.258", "O 11.767 8.120 3.570", "O 8.600 4.879 6.845", "O 0.936 4.129 7.301", "O 7.445 10.346 6.091", "O 2.710 6.272 9.047", "O 10.168 1.768 10.757", "O 6.679 6.094 0.663"], "greatest_shear_stress_from_being_held_cubic_GPa": 2.5}, "network_in_r²SCAN": {"percent_of_atoms_by_their_number_of_bonds": {"In": {"5": 59, "6": 41}, "Ga": {"4": 73, "5": 18, "6": 9}, "Mg": {"4": 9, "5": 59, "6": 32}, "O": {"3": 30, "4": 66, "5": 5}}, "bonds'_quartiles_Å": {"In–O": [2.112, 2.165, 2.219], "Ga–O": [1.845, 1.876, 1.912], "Mg–O": [1.998, 2.052, 2.152]}, "percent_of_linked_polyhedra_that_share": {"a corner": 71, "an edge": 29, "a face": 1}, "radius_of_a_cell's_widest_void_to_the_nuclei_Å": 2.5, "Bragg_strength": 0.23, "percent_of_crystal-like_atoms": 7, "mean_Bader_charges_e": {"In": 1.93, "Ga": 1.93, "Mg": 1.75, "O": -1.4}}, "edge_states_in_HSE06": {"highest_filled": {"atoms_that_it_is_spread_over": 2, "percent_on": {"In": 2, "Ga": 1, "Mg": 3, "O": 95}}, "lowest_empty": {"atoms_that_it_is_spread_over": 124, "percent_on": {"In": 26, "Ga": 12, "Mg": 9, "O": 54}}}, "warnings_on_these_values": ["permittivities: soft_polar_mode", "DD-PBE0's ε∞: coarse_field_mesh"], "values": {"gap, in eV": {"r²SCAN": 1.84, "TASK": 2.87, "HSE06": 2.86, "HISS": 3.78, "DD-PBE0": 4.03, "DD-RSH-CAM": 4.73}, "valence edge against a reference at the O atoms, in eV": {"r²SCAN": -10.46, "TASK": -10.99, "HSE06": -11.19, "HISS": -12.24, "DD-PBE0": -11.96, "DD-RSH-CAM": -12.69}, "conduction edge against a reference at the O atoms, in eV": {"r²SCAN": -8.61, "TASK": -8.11, "HSE06": -8.34, "HISS": -8.46, "DD-PBE0": -7.93, "DD-RSH-CAM": -7.96}, "electron's effective mass, in m₀": {"r²SCAN": 0.287, "TASK": 0.357, "HSE06": 0.301}, "optical permittivity ε∞": {"r²SCAN": 3.7, "DD-PBE0": 3.36}, "ions' part of the static permittivity": {"r²SCAN": 9.7}, "density, in g/cm³": {"r²SCAN": 5.28}, "mean In–O bond, in Å": {"r²SCAN": 2.179}, "mean Ga–O bond, in Å": {"r²SCAN": 1.897}, "mean Mg–O bond, in Å": {"r²SCAN": 2.095}, "mean number of bonds of In": {"r²SCAN": 5.41}, "mean number of bonds of Ga": {"r²SCAN": 4.36}, "mean number of bonds of Mg": {"r²SCAN": 5.23}, "mean number of bonds of O": {"r²SCAN": 3.75}}, "ageing_in_r²SCAN": {"trials": 1194, "distinct_lower_forms_found,_summed_over_their_rounds": 17, "lower_forms_taken": 4, "each_cell's_fall_in_energy_eV": [1.89], "like_trials_afterwards_at_random_sites": 24, "falls_of_over_0.04_eV_in_those": []}, "note_on_the_runs": "A run of the ageing, or of its test, holds up to about 50 relaxations, of which only the longest gives the steps and atoms below. A figure in a warning there is one run's.", "run_times": ["anneals by molecular dynamics, and relaxations with a learned potential, and not DFT, 3 runs (154 atoms): 44 to 346 s each on one shared H100.", "r²SCAN relaxation of the atoms and the volume, in our DFT code, 4 runs (154 atoms): 59 to 70 s each on 16 vCPUs (AMD EPYC, Intel Xeon).", "rough r²SCAN relaxations that age the cell, in our DFT code, 399 runs (153 to 155 atoms): 113 to 1,517 s each on 8 vCPUs (AMD EPYC, Intel Xeon).", "r²SCAN relaxations of the ageing's lower forms, in our DFT code, 3 runs (154 atoms): 53 to 151 s each on 16 vCPUs (AMD EPYC, Intel Xeon).", "permittivities by perturbation theory, in r²SCAN and then DD-PBE0, in our DFT code (154 atoms): 67 s on one H100.", "single points in r²SCAN, TASK, HSE06, HISS, DD-PBE0, DD-RSH-CAM, with the search for lower states, in our DFT code (154 atoms): 162 s on one H100.", "effective masses by perturbation theory, in r²SCAN, TASK and HSE06, in our DFT code (154 atoms): 26 s on one H100.", "r²SCAN relaxations that test the cell's ageing, in our DFT code (155 atoms): 2,132 s on 16 vCPUs (AMD EPYC)."]}